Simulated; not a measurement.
{"formula": "MnGeSe3", "space_group": "R-3", "property": "plasma frequency and Fermi velocity", "method": {"name": "r²SCAN+rVV10", "program": "The DFT code and BoltzTraP2 26.3.1", "known_error": "In our tests on 28 metals, its plasma frequencies missed the measured ones by 13% in the median and were mostly too high, most of all in the magnets Fe and FeSn, at 1.7 and 2.6 times the measured."}, "notes": ["BoltzTraP2 interpolated the bands from 3610 irreducible k-points. The sums over the Fermi surface are at 300 K, without spin–orbit coupling. The plasma frequency is Drude's, unscreened. All electrons are taken to have one mean free path λ, which isn't calculated. Correlations that make electrons heavier are left out.", "These are the figures of the magnetic order that is given, and can change much with that order.", "The remaining notes are on the crystal's structure and ground state.", "Without a U, r²SCAN+rVV10 can turn an insulating sulfide or selenide with moments into a metal, as r²SCAN did GaV₄S₈ in our tests, though most such metals had no gap in HSE06 either.", "r²SCAN+rVV10 can give a metal moments that are too large, or that the real one lacks, and can choose the wrong order."], "caution": "The crystal's structure or ground state is in some doubt; see the notes after the results.", "structure": {"cell": {"a": 6.38, "c": 19.375}, "sites": [["Mn", "6c", 0, 0, 0.1658], ["Ge", "6c", 0, 0, 0.439], ["Se", "18f", 0.0023, 0.3638, 0.4139]], "relaxed_in": "r²SCAN+rVV10", "starting_structure": "a calculated one from the Alexandria database"}, "values": {"plasma_frequency_eV": 1.68, "rms_fermi_velocity_1e5_m_per_s": 2.46, "resistivity_times_mean_free_path_1e-16_ohm_m2": 46.7, "lowest_plasma_frequency_eV": 1.65, "highest_plasma_frequency_eV": 1.7, "resistivity_times_mean_free_path_along_best_axis_1e-16_ohm_m2": 44.4, "resistivity_times_mean_free_path_along_worst_axis_1e-16_ohm_m2": 47.9, "spin_polarisation_of_current_percent": 100}, "ground_state": {"method": "r²SCAN+rVV10", "program": "dft", "energy_above_hull_meV_per_atom": 50, "magnetic_order": "ferromagnetic"}, "notes_on_the_results": {"notes": ["The plasma frequency is 1.70 eV in the ab plane and 1.65 along c, with a root mean square of 1.68.", "The resistivity times λ is 47.9 × 10⁻¹⁶ Ω m² in the ab plane and 44.4 along c, with a harmonic mean of 46.7.", "The mean plasma frequency is 1.68 eV for the majority spin and 0.00 eV for the minority spin, which add in squares. In these sums the two spins have 0.41 and 0.00 states per eV and atom. With one relaxation time, the current's spin polarisation is 100%, in favour of the majority spin.", "The remaining notes are on the crystal's structure and ground state.", "The Mn ions lie on a symmetry axis and, by a rough count from the net moment, may have their d level partly filled. Uniform strains that split it led to no clearly lower state, but no run started from a Jahn–Teller distortion that alternates from ion to ion. So r²SCAN+rVV10 could have missed a gap that needs such a distortion, or an order of the orbitals or charges."]}, "run_times": {"this_property": ["r²SCAN+rVV10 single point with band energies, 14 runs (10 atoms, 8×8×8 k-mesh, spin-polarised): from 21 s (bands at 74 k-points) to 54 s (bands at 722 k-points) on 16 vCPUs (AMD EPYC), summing to 9.3 min.", "BoltzTraP2, band interpolation and Boltzmann transport, 4 runs (10 atoms, 4 bands): from 3 s (74 irreducible k-points) to 11 s (1,370 irreducible k-points) on 4 vCPUs, summing to 21 s.", "BoltzTraP2, band interpolation and Boltzmann transport (10 atoms, 4 bands, 3,610 irreducible k-points): 37 s on 32 vCPUs (AMD EPYC).", "Together these used 2.8 vCPU-hours."]}}